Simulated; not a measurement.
{"series": "Ions by the loss of CF3 from MMe2(CF3), in the gas", "what_changes": "the central atom, M", "about": "These values are gathered from the members' own records, and the series may have further members that aren't given here. A pair of members is compared in the methods that have both. The methods disagree on it if two put it in opposite orders, each by more than any stated margin, and it's otherwise too close to tell if one is within that margin. Signs are counted likewise. A percentage is null where the mean size is within the margin. Agreement between methods doesn't show that they're right.", "quantities": [{"quantity": "the threshold at 0 K of dissociative attachment, with the electron on what is lost, in eV", "methods_and_checks": ["A threshold is the least energy that an electron has to bring for the parts at rest, with no barrier or resonance calculated, and a negative one means that the step gives out energy. Single points in PySCF, in a triple-zeta basis with diffuse functions (quadruple zeta for CCSD(T)), on ωB97X-D3(BJ) structures, with a shared spin–orbit shift and, unless the value is vertical, zero-point energy. A member may never have been made. Each ion has the lowest form that any start reached. Other isomers weren't searched for, and may lie lower. Thresholds of attachment aren't checked against measurements."], "members": [{"member": "e⁻ + AlMe2(CF3) → AlMe2 + CF3⁻", "ωB97M-V": 1.87, "PBE0-D3(BJ)": 1.82, "r²SCAN-D4": 1.75, "B2GP-PLYP-D3(BJ)": 1.83, "CCSD(T)": 1.83}, {"member": "e⁻ + GaMe2(CF3) → GaMe2 + CF3⁻", "ωB97M-V": 1.52, "PBE0-D3(BJ)": 1.62, "r²SCAN-D4": 1.55, "B2GP-PLYP-D3(BJ)": 1.6, "CCSD(T)": 1.6}, {"member": "e⁻ + InMe2(CF3) → InMe2 + CF3⁻", "ωB97M-V": 1.06, "PBE0-D3(BJ)": 1.13, "r²SCAN-D4": 1.03, "B2GP-PLYP-D3(BJ)": 1.09, "CCSD(T)": 1.08}, {"member": "e⁻ + SiMe2(CF3) → SiMe2 + CF3⁻", "ωB97M-V": 0.8, "PBE0-D3(BJ)": 1.25, "r²SCAN-D4": 1.31, "B2GP-PLYP-D3(BJ)": 1.04, "CCSD(T)": 0.92}, {"member": "e⁻ + GeMe2(CF3) → GeMe2 + CF3⁻", "note": "GeMe2 keeps 1 imaginary mode, of up to 65i cm⁻¹, which pushing the atoms that way didn't remove.", "ωB97M-V": 0.29, "PBE0-D3(BJ)": 0.6, "r²SCAN-D4": 0.64, "B2GP-PLYP-D3(BJ)": 0.46, "CCSD(T)": 0.38}, {"member": "e⁻ + SnMe2(CF3) → SnMe2 + CF3⁻", "ωB97M-V": -0.06, "PBE0-D3(BJ)": 0.17, "r²SCAN-D4": 0.18, "B2GP-PLYP-D3(BJ)": -0.02, "CCSD(T)": -0.05}], "agreement": {"margin": 0.05, "all methods": {"on_each_member's_sign": {"agree": 5, "disagree": 1}, "on_each_pair's_order": {"agree": 14, "disagree": 1}}, "PBE0-D3(BJ) against ωB97M-V": {"on_each_member's_sign": {"agree": 5, "disagree": 1}, "on_each_pair's_order": {"agree": 14, "disagree": 1}, "mean_difference": 0.185, "mean_absolute_difference_as_percent_of_the_mean_size": 21.6, "mean_absolute_difference_in_changes_between_members_as_percent_of_their_mean_size": 24.6}, "r²SCAN-D4 against ωB97M-V": {"on_each_member's_sign": {"agree": 5, "disagree": 1}, "on_each_pair's_order": {"agree": 14, "disagree": 1}, "mean_difference": 0.163, "mean_absolute_difference_as_percent_of_the_mean_size": 22.9, "mean_absolute_difference_in_changes_between_members_as_percent_of_their_mean_size": 33.1}, "B2GP-PLYP-D3(BJ) against ωB97M-V": {"on_each_member's_sign": {"agree": 5, "disagree": 0, "too_close_to_tell": 1}, "on_each_pair's_order": {"agree": 14, "disagree": 0, "too_close_to_tell": 1}, "mean_difference": 0.0867, "mean_absolute_difference_as_percent_of_the_mean_size": 10.7, "mean_absolute_difference_in_changes_between_members_as_percent_of_their_mean_size": 13.7}, "CCSD(T) against ωB97M-V": {"on_each_member's_sign": {"agree": 5, "disagree": 0, "too_close_to_tell": 1}, "on_each_pair's_order": {"agree": 15, "disagree": 0}, "mean_difference": 0.0467, "mean_absolute_difference_as_percent_of_the_mean_size": 6.4, "mean_absolute_difference_in_changes_between_members_as_percent_of_their_mean_size": 8.1}}}, {"quantity": "the threshold at 0 K of dissociative ionisation, in eV", "methods_and_checks": ["A threshold is the least energy that an electron has to bring for the parts at rest, with no barrier or resonance calculated, and a negative one means that the step gives out energy. Single points in PySCF, in a triple-zeta basis with diffuse functions (quadruple zeta for CCSD(T)), on ωB97X-D3(BJ) structures, with a shared spin–orbit shift and, unless the value is vertical, zero-point energy. A member may never have been made. Each ion has the lowest form that any start reached. Other isomers weren't searched for, and may lie lower. The check that follows covers only the members that are marked as within it. On 16 measured thresholds of dissociative ionisation (of halomethanes, three hydrides and three carbonyls), ωB97M-V is off by a mean of 0.25 eV (2.1%), which passes the limit of 3% that was set beforehand, as do its trends."], "members": [{"member": "e⁻ + AlMe2(CF3) → AlMe2⁺ + CF3 + 2 e⁻", "ωB97M-V": 9.7, "PBE0-D3(BJ)": 9.51, "r²SCAN-D4": 9.52, "B2GP-PLYP-D3(BJ)": 9.59, "CCSD(T)": 9.77}, {"member": "e⁻ + GaMe2(CF3) → GaMe2⁺ + CF3 + 2 e⁻", "ωB97M-V": 9.24, "PBE0-D3(BJ)": 9.02, "r²SCAN-D4": 9.05, "B2GP-PLYP-D3(BJ)": 9.13, "CCSD(T)": 9.32}, {"member": "e⁻ + InMe2(CF3) → InMe2⁺ + CF3 + 2 e⁻", "ωB97M-V": 8.71, "PBE0-D3(BJ)": 8.44, "r²SCAN-D4": 8.43, "B2GP-PLYP-D3(BJ)": 8.53, "CCSD(T)": 8.7}, {"member": "e⁻ + SiMe2(CF3) → SiMe2⁺ + CF3 + 2 e⁻", "ωB97M-V": 10.38, "PBE0-D3(BJ)": 10.31, "r²SCAN-D4": 10.29, "B2GP-PLYP-D3(BJ)": 10.33, "CCSD(T)": 10.53}, {"member": "e⁻ + GeMe2(CF3) → GeMe2⁺ + CF3 + 2 e⁻", "ωB97M-V": 9.97, "PBE0-D3(BJ)": 9.83, "r²SCAN-D4": 9.86, "B2GP-PLYP-D3(BJ)": 9.92, "CCSD(T)": 10.1}, {"member": "e⁻ + SnMe2(CF3) → SnMe2⁺ + CF3 + 2 e⁻", "ωB97M-V": 9.44, "PBE0-D3(BJ)": 9.23, "r²SCAN-D4": 9.25, "B2GP-PLYP-D3(BJ)": 9.3, "CCSD(T)": 9.48}], "agreement": {"margin": 0.05, "all methods": {"on_each_member's_sign": {"agree": 6, "disagree": 0}, "on_each_pair's_order": {"agree": 15, "disagree": 0}}, "PBE0-D3(BJ) against ωB97M-V": {"on_each_member's_sign": {"agree": 6, "disagree": 0}, "on_each_pair's_order": {"agree": 15, "disagree": 0}, "mean_difference": -0.183, "mean_absolute_difference_as_percent_of_the_mean_size": 1.9, "mean_absolute_difference_in_changes_between_members_as_percent_of_their_mean_size": 11.7}, "r²SCAN-D4 against ωB97M-V": {"on_each_member's_sign": {"agree": 6, "disagree": 0}, "on_each_pair's_order": {"agree": 15, "disagree": 0}, "mean_difference": -0.173, "mean_absolute_difference_as_percent_of_the_mean_size": 1.8, "mean_absolute_difference_in_changes_between_members_as_percent_of_their_mean_size": 11.1}, "B2GP-PLYP-D3(BJ) against ωB97M-V": {"on_each_member's_sign": {"agree": 6, "disagree": 0}, "on_each_pair's_order": {"agree": 15, "disagree": 0}, "mean_difference": -0.107, "mean_absolute_difference_as_percent_of_the_mean_size": 1.1, "mean_absolute_difference_in_changes_between_members_as_percent_of_their_mean_size": 8.5}, "CCSD(T) against ωB97M-V": {"on_each_member's_sign": {"agree": 6, "disagree": 0}, "on_each_pair's_order": {"agree": 15, "disagree": 0}, "mean_difference": 0.0767, "mean_absolute_difference_as_percent_of_the_mean_size": 0.8, "mean_absolute_difference_in_changes_between_members_as_percent_of_their_mean_size": 10.0}}}, {"quantity": "the threshold at 0 K of dissociative attachment, with the electron on what remains, in eV", "methods_and_checks": ["A threshold is the least energy that an electron has to bring for the parts at rest, with no barrier or resonance calculated, and a negative one means that the step gives out energy. Single points in PySCF, in a triple-zeta basis with diffuse functions (quadruple zeta for CCSD(T)), on ωB97X-D3(BJ) structures, with a shared spin–orbit shift and, unless the value is vertical, zero-point energy. A member may never have been made. Each ion has the lowest form that any start reached. Other isomers weren't searched for, and may lie lower. Thresholds of attachment aren't checked against measurements."], "members": [{"member": "e⁻ + AlMe2(CF3) → AlMe2⁻ + CF3", "ωB97M-V": 2.78, "PBE0-D3(BJ)": 2.54, "r²SCAN-D4": 2.54, "B2GP-PLYP-D3(BJ)": 2.68, "CCSD(T)": 2.61}, {"member": "e⁻ + GaMe2(CF3) → GaMe2⁻ + CF3", "ωB97M-V": 2.38, "PBE0-D3(BJ)": 2.23, "r²SCAN-D4": 2.17, "B2GP-PLYP-D3(BJ)": 2.32, "CCSD(T)": 2.31}, {"member": "e⁻ + InMe2(CF3) → InMe2⁻ + CF3", "ωB97M-V": 1.67, "PBE0-D3(BJ)": 1.47, "r²SCAN-D4": 1.37, "B2GP-PLYP-D3(BJ)": 1.51, "CCSD(T)": 1.53}, {"member": "e⁻ + SiMe2(CF3) → SiMe2⁻ + CF3", "ωB97M-V": 2.32, "PBE0-D3(BJ)": 2.19, "r²SCAN-D4": 2.16, "B2GP-PLYP-D3(BJ)": 2.28, "CCSD(T)": 2.24}, {"member": "e⁻ + GeMe2(CF3) → GeMe2⁻ + CF3", "ωB97M-V": 1.67, "PBE0-D3(BJ)": 1.53, "r²SCAN-D4": 1.45, "B2GP-PLYP-D3(BJ)": 1.62, "CCSD(T)": 1.61}, {"member": "e⁻ + SnMe2(CF3) → SnMe2⁻ + CF3", "ωB97M-V": 1.07, "PBE0-D3(BJ)": 0.88, "r²SCAN-D4": 0.81, "B2GP-PLYP-D3(BJ)": 0.93, "CCSD(T)": 0.95}], "agreement": {"margin": 0.05, "all methods": {"on_each_member's_sign": {"agree": 6, "disagree": 0}, "on_each_pair's_order": {"agree": 13, "disagree": 0, "too_close_to_tell": 2}}, "PBE0-D3(BJ) against ωB97M-V": {"on_each_member's_sign": {"agree": 6, "disagree": 0}, "on_each_pair's_order": {"agree": 13, "disagree": 0, "too_close_to_tell": 2}, "mean_difference": -0.175, "mean_absolute_difference_as_percent_of_the_mean_size": 8.8, "mean_absolute_difference_in_changes_between_members_as_percent_of_their_mean_size": 6.8}, "r²SCAN-D4 against ωB97M-V": {"on_each_member's_sign": {"agree": 6, "disagree": 0}, "on_each_pair's_order": {"agree": 13, "disagree": 0, "too_close_to_tell": 2}, "mean_difference": -0.232, "mean_absolute_difference_as_percent_of_the_mean_size": 11.7, "mean_absolute_difference_in_changes_between_members_as_percent_of_their_mean_size": 7.7}, "B2GP-PLYP-D3(BJ) against ωB97M-V": {"on_each_member's_sign": {"agree": 6, "disagree": 0}, "on_each_pair's_order": {"agree": 13, "disagree": 0, "too_close_to_tell": 2}, "mean_difference": -0.0917, "mean_absolute_difference_as_percent_of_the_mean_size": 4.6, "mean_absolute_difference_in_changes_between_members_as_percent_of_their_mean_size": 8.0}, "CCSD(T) against ωB97M-V": {"on_each_member's_sign": {"agree": 6, "disagree": 0}, "on_each_pair's_order": {"agree": 14, "disagree": 0, "too_close_to_tell": 1}, "mean_difference": -0.107, "mean_absolute_difference_as_percent_of_the_mean_size": 5.4, "mean_absolute_difference_in_changes_between_members_as_percent_of_their_mean_size": 7.1}}}]}